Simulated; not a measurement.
{"formula": "CsLiZnS2", "space_group": "I-4m2", "property": "elastic stiffness", "method": {"name": "r²SCAN, from the stresses under strains of about 1% with the atoms relaxed, at 0 K", "program": "dft", "known_error": "In our tests of r²SCAN on semiconductors and insulators without moments, the bulk modulus was typically 6% from the measured one (167 crystals), and the shear modulus 4%, mostly too high (57)."}, "notes": ["The constants are the independent ones, in Voigt's notation, with x along a and y in the plane of a and b.", "The first three moduli are a polycrystal's, as Hill's means of Reuss's and Voigt's bounds, and they give the sound speeds and the Debye temperature. The hydrostatic bulk modulus is a single crystal's, in the limit of zero pressure. The minimum conductivity is Cahill's estimate of what vibrations alone would carry in the same solid fully disordered, at high temperature, and isn't the crystal's.", "An elastically stable crystal can still have unstable vibrations.", "The remaining notes are on the crystal's structure and ground state.", "The gap in r²SCAN is typically 20 to 30% too narrow, by our tests."], "structure": {"cell": {"a": 4.045, "c": 14.157}, "sites": [["Cs", "2a", 0, 0, 0], ["Li", "2c", 0, 0.5, 0.25], ["Zn", "2d", 0, 0.5, 0.75], ["S", "4e", 0, 0, 0.3414]], "relaxed_in": "r²SCAN", "starting_structure": "a calculated one from the Materials Project"}, "values": {"bulk_modulus_GPa": 33.4, "shear_modulus_GPa": 22.6, "young_modulus_GPa": 55.3, "poisson_ratio": 0.22, "elastically_stable": true, "elastic_constants_GPa": {"C11": 77.1, "C12": 11.3, "C13": 19.0, "C33": 51.3, "C44": 19.2, "C66": 25.2}, "density_g_per_cm3": 3.86, "hydrostatic_bulk_modulus_GPa": 33.1, "bulk_modulus_bounds_GPa": [33.1, 33.8], "shear_modulus_bounds_GPa": [22.0, 23.1], "universal_anisotropy_index": 0.27, "bulk_over_shear_modulus": 1.48, "young_moduli_along_x_y_z_GPa": [69.8, 69.8, 43.1], "linear_compressibilities_along_x_y_z_per_TPa": [8.47, 8.47, 13.2], "longitudinal_sound_speed_km_per_s": 4.06, "transverse_sound_speed_km_per_s": 2.42, "mean_sound_speed_km_per_s": 2.68, "debye_temperature_K": 280, "minimum_lattice_thermal_conductivity_W_per_m_K": 0.61}, "ground_state": {"method": "r²SCAN", "program": "dft", "energy_above_hull_meV_per_atom": 0, "magnetic_order": "none"}, "run_times": {"this_property": ["r²SCAN relaxation in a fixed cell for the elastic constants, 5 runs (5 atoms, 147 k-points): from 7 s (1 step) to 21 s (4 steps) on 4 vCPUs (Intel Xeon), summing to 66 s."]}}